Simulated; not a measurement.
{"formula": "TlFeCl5", "space_group": "P-1", "property": "magnetic ground state among collinear orders", "method": {"name": "r²SCAN+U+rVV10 (U = 2.5 eV on Fe)", "program": "dft", "known_error": "On oxides and halides with a U in our tests, it told rightly whether a magnet has a net moment or is an antiferromagnet in 158 of 184, missed measured ordered moments by 0.3 μB on average, and gave an order to 10 of 11 that really have none. Its competing phases and elements may have used any of our builds. Put on one zero, their energies agreed within 0.13 meV per atom in nine of ten, but about one magnetic run in fifty ended in another state."}, "notes": ["The moments are spins alone, and a site's is that within a sphere whose radius is about 0.4 of its atom's shortest bond.", "A label such as Cl2 counts that element's sites, in the structure's order.", "The values with spin–orbit coupling rest on a further run, with no atom moved and the spins started along c. All the others leave it out.", "In our tests on five chlorides and bromides, the gap in r²SCAN with a U was up to 1.5 eV too narrow."], "caution": "Some of these results are doubtful; see the notes after them.", "values": {"magnetic_order": "antiferromagnetic", "kind_of_order_is_decided_in_this_method": true, "net_moment_μB_per_formula_unit": 0.0, "site_moments_μB": {"Fe": [3.88, -3.88], "Cl2": [0.12, -0.12], "Cl3": [0.16, -0.16], "Cl4": [0.12, -0.12], "Cl5": [0.16, -0.16]}, "with_spin_orbit": {"sizes_of_spin_moments_μB": {"Fe": 3.87, "Cl": {"from": 0.01, "to": 0.16}}}, "without_it_on_the_same_k_points": {"sizes_of_spin_moments_μB": {"Fe": 3.88, "Cl": {"from": 0.01, "to": 0.16}}}, "list_of_orders": [{"order": "the ground state's order (spins opposed in none of the Fe–Fe pairs at 5.21 Å, all at 5.84 Å and none at 6.84 Å)", "energy_meV_per_magnetic_atom": -5.1}, {"order": "spins opposed in half of the Fe–Fe pairs at 5.21 Å, none at 5.84 Å and none at 6.84 Å", "energy_meV_per_magnetic_atom": -4.7}, {"order": "spins opposed in none of the Fe–Fe pairs at 5.21 Å, all at 5.84 Å and all at 6.84 Å", "energy_meV_per_magnetic_atom": -4.0}, {"order": "spins opposed in half of the Fe–Fe pairs at 5.21 Å, all at 5.84 Å and all at 6.84 Å", "energy_meV_per_magnetic_atom": -3.9}, {"order": "spins opposed in all of the Fe–Fe pairs at 5.21 Å, none at 5.84 Å and all at 6.84 Å", "energy_meV_per_magnetic_atom": -3.7}, {"order": "parallel spins", "energy_meV_per_magnetic_atom": 0}]}, "structure": {"cell": {"a": 6.854, "b": 7.319, "c": 9.01, "alpha": 97.57, "beta": 104.03, "gamma": 106.06}, "sites": [["Tl", "1a", 0, 0, 0], ["Tl", "1g", 0, 0.5, 0.5], ["Fe", "2i", 0.5026, 0.1812, 0.7704], ["Cl", "2i", 0.0925, 0.2049, 0.2492], ["Cl", "2i", 0.1397, 0.7233, 0.1546], ["Cl", "2i", 0.382, 0.8856, 0.6303], ["Cl", "2i", 0.4063, 0.2111, 0.9908], ["Cl", "2i", 0.4074, 0.3898, 0.6419]], "relaxed_in": "r²SCAN+U+rVV10 (U = 2.5 eV on Fe)", "starting_structure": "a calculated one from the Alexandria database"}, "ground_state": {"method": "r²SCAN+U+rVV10", "program": "dft", "energy_above_hull_meV_per_atom": 59}, "notes_on_the_results": {"notes": ["By their coarse meshes of k-points, the list's energies can be several meV off.", "The crystal's relaxation moved far from the starting structure.", "Spins are parallel out to 5.22 Å, and opposed in all of the Fe–Fe pairs at 5.83 Å and in none at 6.85 Å. The spins form (010) layers 2.5 to 4.4 Å apart, two up and two down.", "This is the lowest state found from 22 collinear starts. The list's distances and energies, per Fe, are from rougher runs with fewer k-points, on the structure relaxed from parallel spins. With the two compared states relaxed and with the full k-points, this state lies 5.2 meV per Fe below parallel spins. The list leaves out further states, from −3.7 up."]}}